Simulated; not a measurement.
{"film": "amorphous In–Ga–Zn oxide (In:Ga:Zn = 3:2:1)", "defect": "an oxygen vacancy", "method": "Plane-wave PAW DFT in VASP 6.6.1, with the potentials In_d, Ga_d_GW, Zn, O and H, at 450 eV, in a periodic amorphous cell of about 72 metal atoms, made self-consistent at the one k-point (¼, ¼, ¼). Each run begins with a rough one in PBEsol, which in a charged cell gives a BRMIX warning, as it starts from neutral atoms. Every run is a single point at a structure that r²SCAN relaxed in our DFT code, in a cell that a learned potential had quenched. A defect's structure is a minimum from a search about one site. It needn't be the lowest there, nor its charge the stable one. The cell has one defect for about 100 O, and a uniform background cancels any charge. Its O are matched to the perfect film's by the least movement, which also names any vacant site, and a distance from the defect is from the nearest of that site and its H. r²SCAN and LAK are meta-GGAs, and HSE06 is a screened hybrid. A shift is a core electron's binding energy, as XPS sees it, less its element's mean in the perfect cell. An initial-state shift has no hole, and is that of the depth of r²SCAN's 1s level, for the metals too. A shift with the hole comes from the cost in total energy of taking an electron from one atom's O 1s, In 3d, Ga 2p or Zn 2p shell and out of the cell, while the valence electrons relax, without spin, and the atoms and the other core electrons are held. That cost less the 1s level's depth is set against its mean over eight O, or two atoms of that metal, drawn at random from the perfect cell, and the difference is added to the initial-state shift. A defect's cell is aligned with the perfect one on the levels of the half of the atoms that lie furthest from the defect. The atoms described are any hydroxyl's O, the nearest metal to any H on metal and, where electrons are trapped, the nearby metal or pair of metals whose spheres gain most s electrons in r²SCAN. Beside an H, those must also match the metals that hold the electrons in our DFT code. If that leaves no O or no metal, the most changed one is added, which is that within 4 Å whose 1s level the defect moves most, up or down. In, Ga and Zn count as bonded to O within 2.65, 2.35 and 2.5 Å, and to H within 2.45, 2.2 and 2.25, and H to O within 1.3.", "film's_making": "The film is modelled by 8 cubic, periodic and stoichiometric cells of 174 atoms, with no surface and no hydrogen of their own. A learned potential cooled each from a melt, at 10 K/ps from 1,900 to 700 K, at no pressure. r²SCAN relaxed the cells to zero pressure, though a cube keeps a shear stress of about 1 GPa, and aged them: it put a vacancy (neutral, and +2) or a proton at each O, or a hydride beside each metal atom, relaxed, undid that and relaxed again, and kept any form that was over 0.04 eV lower with no O–O or metal–metal bond. A wider search can still find lower ones. A sputtered or ALD film isn't made so, and its structure may differ.", "known_errors": "An initial-state shift can have the wrong sign beside a defect: in our first 450 or so defects, r²SCAN's hole added 0.4 to 1.0 eV at a hydroxyl, and took 0.3 to 1.0 eV from a metal with trapped electrons, 0.2 ± 0.1 from a hydride's metal and 0.1 ± 0.2 from an O beside a vacancy. Beside a charged defect that was alone, with no free carriers, the shifts would be roughly 0.2 eV higher for each positive charge and lower for each negative one, which can be 100% of them, and that isn't added. The few drawn atoms leave the zero of the shifts with a hole unsure by about 0.04 eV, or 8% of a shift of 0.5 eV. In five defects' cells, a cutoff of 600 eV or four k-points moved r²SCAN's shifts by at most 0.01 eV, or 2% of their mean size. Between gases, such shifts were within about 5% of those of PySCF with all electrons, though each metal had only two or three gases. No larger cell was tried, and no second code has repeated a film.", "lab_check": "Against hydroxyls' measured O 1s shifts in eight crystalline hydroxides and oxyhydroxides, r²SCAN's were 14% (0.16 eV) off on average, mostly too small, which passes our bar of 25%. LAK's and HSE06's were 12% off. In amorphous InGaZnO₄, ZnGa₂O₄ and ZnAl₂O₄, seven separations of O 1s from a metal's line, less the same in that metal's own oxide, were 92% (0.23 eV) off in r²SCAN, which misses that bar, though the sources themselves scatter by 0.1 to 0.3 eV. The shifts of metal–metal bonds in GaSe and InSe had the right sign and were 33% too small, but are too few for a test. No shift at a vacancy or a hydride was checked.", "series": "XPS shifts: oxygen vacancies in amorphous In–Ga–Zn oxide (In:Ga:Zn = 3:2:1)", "cell": {"name": "cell 7, site 78", "atoms_with_no_defect": "In36 Ga24 Zn12 O102", "side_Å": 13.07, "film's_density_g/cm³": 6.15}, "charge": "0", "metals_about_the_vacant_site_in_the_perfect_film": "InGaZn", "atoms_within_4_Å_of_the_defect_or_described_below,_by_their_numbers_in_this_cell,_xyz_in_Å": "the vacant site: 0.00 0.00 0.00; Zn 67: 1.17 0.05 -0.91; Ga 58: 0.50 -0.73 1.40; In 18: -1.42 -1.47 -1.40; O 86: 0.60 -1.93 -1.67; O 94: -2.21 0.59 -1.62; O 158: 0.60 1.09 -2.53; O 130: -2.05 -2.10 0.45; O 82: -0.89 -0.74 2.75; O 111: 0.90 -2.57 1.28; In 1: -0.81 2.40 -1.84; O 107: -2.65 1.00 1.42; O 104: 2.01 -0.35 2.50; O 139: 2.89 0.91 -1.15; Ga 59: 1.28 -3.13 -0.39; Ga 50: -1.53 1.92 2.46; O 100: 0.53 3.43 -0.38; O 165: 0.34 2.24 2.69; Zn 71: 2.33 2.71 -0.42; In 28: -2.90 -0.99 1.93; Zn 62: 2.24 1.56 2.64; Zn 60: -3.69 0.98 -0.21", "atoms": [{"line": "O 1s of atom 111", "is": "the most changed O within 4 Å", "neighbours_(and_how_many_O_each_metal_has)": "Ga at 1.80 Å (4 O), Ga at 1.89 Å (3 O), Zn at 1.94 Å (4 O)", "from_the_defect_Å": 3.0, "in_the_perfect_film": "Ga at 1.81 Å (4 O), Ga at 1.85 Å (4 O), Zn at 1.96 Å (4 O)", "moved_from_there_Å": 0.05, "initial-state_shift_in_r²SCAN_eV": -0.05, "of_which_the_change_from_the_perfect_film_eV": -0.18, "shift_with_the_hole_eV": {"r²SCAN": 0.18, "LAK": 0.15, "HSE06": 0.15}}, {"line": "Ga 2p of atom 58", "is": "a metal with a share of the trapped electrons", "neighbours": "O at 1.89, 1.90 and 1.93 Å; nearest metal Zn at 2.53 Å", "from_the_defect_Å": 1.65, "in_the_perfect_film": "O at 1.82, 1.85, 1.87 and 1.87 Å; nearest metal Ga at 3.18 Å", "moved_from_there_Å": 0.25, "s_electrons_gained_in_r²SCAN": 0.1, "initial-state_shift_in_r²SCAN_eV": 0.04, "of_which_the_change_from_the_perfect_film_eV": 0.12, "shift_with_the_hole_eV": {"r²SCAN": -0.5, "LAK": -0.53, "HSE06": -0.56}}, {"line": "Zn 2p of atom 67", "is": "a metal with a share of the trapped electrons", "neighbours": "O at 1.94, 2.00 and 2.19 Å; nearest metal Ga at 2.53 Å", "from_the_defect_Å": 1.48, "in_the_perfect_film": "O at 1.90, 1.99, 2.00 and 2.05 Å; nearest metal In at 2.99 Å", "moved_from_there_Å": 0.57, "s_electrons_gained_in_r²SCAN": 0.07, "initial-state_shift_in_r²SCAN_eV": 0.99, "of_which_the_change_from_the_perfect_film_eV": 0.83, "shift_with_the_hole_eV": {"r²SCAN": 0.31, "LAK": 0.27, "HSE06": 0.25}}], "other_atoms_within_4_Å": {"columns": "the atom (and its neighbours), its distance from the defect in Å, its initial-state shift in r²SCAN, and the change in that from the perfect film, in eV", "rows": ["In 18 (5 O) 2.48 0.43 0.29", "O 86 (In2GaZn) 2.62 0.72 0.04", "O 94 (In2GaZn) 2.80 0.60 0.14", "O 158 (In2Zn) 2.82 -0.10 0.09", "O 130 (In3) 2.97 -0.07 0.12", "O 82 (In2Ga) 2.98 0.27 -0.08", "In 1 (5 O) 3.13 0.46 0.03", "O 107 (InGaZn) 3.17 0.08 -0.03", "O 104 (Ga2Zn) 3.22 -0.05 -0.18", "O 139 (In2Zn2) 3.25 -0.35 -0.04", "Ga 59 (4 O) 3.41 0.19 -0.06", "Ga 50 (4 O) 3.48 0.27 0.00", "O 100 (In2Zn2) 3.49 0.38 -0.06", "O 165 (In2GaZn) 3.51 0.51 -0.02", "Zn 71 (4 O) 3.60 0.27 0.01", "In 28 (5 O) 3.62 0.18 0.02", "Zn 62 (4 O) 3.80 0.26 -0.03", "Zn 60 (4 O) 3.82 0.11 -0.02"]}, "initial-state_shifts_in_r²SCAN_of_the_cell's_101_O": {"mean_change_from_the_perfect_film_of_the_11_within_4_Å_eV": -0.02, "greatest_eV": {"here": 0.72, "at_the_same_sites_in_the_perfect_film": 0.68}, "number_over_+0.8_eV": {"here": 0, "at_the_same_sites_in_the_perfect_film": 0}}, "mean_seconds_for_one_hole_on_16_vCPUs,_with_the_last_two_starting_from_r²SCAN's_orbitals": {"the start in PBEsol": 318, "r²SCAN": 459, "LAK": 596, "HSE06": 3404}, "run_times": ["r²SCAN ground state, with core levels and field gradients, in VASP, 2 runs (173 to 174 atoms): 712 to 1,096 s each on 16 vCPUs (AMD EPYC, Intel Xeon).", "single points with a core hole in r²SCAN, then LAK, then HSE06, in VASP, 3 runs (173 atoms): 4,559 to 5,107 s each on 16 vCPUs (AMD EPYC, Intel Xeon).", "LAK ground state, with core levels and field gradients, in VASP (173 atoms): 1,466 s on 16 vCPUs (AMD EPYC).", "HSE06 ground state, with core levels and field gradients, in VASP (173 atoms): 3,870 s on 16 vCPUs (AMD EPYC)."]}